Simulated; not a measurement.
{"formula": "La4Mg3Fe", "space_group": "P4/mmm", "property": "Bader charges", "method": {"name": "r²SCAN, with Bader's analysis of the density", "program": "our DFT code", "known_error": "In our tests on over 100 crystals, our DFT code's and VASP's mean charges of an element differed by 0.01 e in the median, and by about 0.3 e at most, in perchlorates, where our DFT code's match a calculation with all the electrons."}, "notes": ["Sites are numbered by element in the order of the structure's list, and are given only where an element's atoms differ by 0.05 e or more.", "A Bader charge is not an oxidation state: in a salt it's usually smaller, and in an alloy it also counts how the atoms share the space.", "Our own script averages the atoms' charges, and gives any maximum of the density on a bond between two like atoms of a non-metal or metalloid to those atoms.", "Electrons between the atoms, as in an electride, count as an atom's unless the density has a maximum there.", "The remaining notes are on the crystal's structure and ground state.", "r²SCAN puts the magnetic metals Cr, Fe and Co too low in energy beside many of their compounds, so one that has been made can seem unstable, most of all where that element is among its competing phases.", "r²SCAN can give a metal moments that are too large, or that the real one lacks, and can choose the wrong order."], "caution": "The crystal's structure or ground state is in some doubt; see the notes after the results.", "structure": {"cell": {"a": 3.844, "c": 16.14}, "sites": [["La", "2g", 0, 0, 0.1293], ["La", "2g", 0, 0, 0.3944], ["Mg", "1c", 0.5, 0.5, 0], ["Mg", "2h", 0.5, 0.5, 0.259], ["Fe", "1d", 0.5, 0.5, 0.5]], "relaxed_in": "r²SCAN", "starting_structure": "a guess, made by putting other elements into a known structure and scaling its cell"}, "values": {"mean_charges_e": {"La": 0.73, "Mg": -0.53, "Fe": -1.35}, "charges_of_unlike_sites_e": {"La1": 0.6, "La2": 0.86, "Mg1": -0.58, "Mg2": -0.5}, "mean_basin_volumes_Å3": {"La": 30.6, "Mg": 29.0, "Fe": 29.2}}, "ground_state": {"method": "r²SCAN", "program": "our DFT code", "energy_above_hull_meV_per_atom": 109, "magnetic_order": "antiferromagnetic"}, "notes_on_the_results": {"notes": ["The remaining notes are on the crystal's structure and ground state.", "The crystal's relaxation moved far from the starting structure."]}, "run_times": {"this_property": ["Our DFT code, r²SCAN single point with Bader charges (16 atoms, 196 k-points, spin-polarised): 49 s on 16 vCPUs (AMD EPYC)."]}}